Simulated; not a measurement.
{"material": "amorphous Si₇₈Al₂₂ oxynitride with 21% N", "nominal_atomic_percent": {"Al": 8.12, "N": 13.25, "O": 49.85, "Si": 28.78}, "how_its_cells_were_made": "The learned potential PET-MAD-S 1.6 cooled 6 melts of about 101 atoms (starting temperature 3800 to 4400 K) at 83 to 96 K/ps, with its pressure corrected to DFT's, to 45% of their starting temperature, and then to 300 K in a few ps. VASP, in r²SCAN+rVV10 without spin, then relaxed each glass's atoms and volume at 0 K. Springs kept the hot anions from pairing. So fast a quench leaves more disorder than a real glass has, and the composition may really crystallise or unmix.", "cell": "Number 4 of 6. One cell's values scatter about the glass's.", "atoms_in_the_cell": {"Al": 8, "N": 12, "O": 48, "Si": 27}, "structure": {"method": "A learned potential's quench, last relaxed in r²SCAN+rVV10 by our DFT code.", "cubic_cell_side_angstrom": 10.645, "positions_angstrom": {"Al": [[7.13, 10.29, 0.22], [4.44, 0.9, 1.46], [8.41, 2.68, 10.43], [2.27, 8.24, 8.79], [9.04, 7.0, 9.72], [3.36, 0.32, 6.87], [9.47, 6.62, 4.06], [3.17, 2.38, 4.14]], "N": [[9.79, 3.37, 3.71], [8.92, 1.82, 5.49], [9.26, 8.25, 3.22], [8.07, 5.68, 3.31], [3.24, 2.38, 5.99], [9.63, 7.01, 5.89], [0.43, 5.7, 3.6], [0.89, 8.46, 7.51], [8.41, 0.93, 0.41], [3.9, 5.11, 6.25], [9.15, 0.43, 3.08], [7.35, 2.85, 3.35]], "O": [[0.57, 4.07, 1.41], [1.91, 3.31, 3.52], [2.31, 1.39, 8.14], [2.03, 2.8, 10.35], [5.14, 2.43, 1.73], [10.04, 0.12, 7.48], [8.77, 9.82, 5.48], [1.45, 6.02, 6.41], [1.89, 8.86, 10.41], [9.19, 8.71, 9.05], [9.16, 4.43, 6.35], [3.54, 0.72, 0.0], [1.25, 7.96, 4.72], [10.06, 2.95, 9.86], [8.44, 3.85, 1.16], [6.24, 10.22, 9.41], [6.0, 9.27, 6.87], [7.36, 6.69, 9.86], [5.65, 10.19, 1.49], [3.16, 6.35, 3.85], [2.17, 4.04, 7.95], [5.76, 4.84, 2.39], [6.06, 7.52, 2.35], [7.53, 0.64, 7.4], [2.06, 9.94, 2.47], [4.4, 2.74, 9.19], [3.66, 0.97, 3.16], [0.32, 1.49, 1.25], [1.59, 7.54, 2.05], [7.9, 8.95, 1.01], [9.71, 6.02, 8.45], [4.91, 0.8, 7.43], [4.06, 7.71, 5.95], [10.44, 9.56, 1.22], [5.27, 7.36, 8.38], [9.76, 7.08, 0.65], [5.79, 3.26, 6.97], [2.77, 10.42, 5.26], [5.71, 6.21, 4.58], [7.11, 2.82, 9.3], [4.34, 9.12, 3.47], [0.59, 2.75, 6.26], [2.77, 6.59, 8.56], [4.8, 3.27, 4.3], [7.35, 6.1, 7.27], [5.6, 4.94, 8.94], [3.49, 9.29, 7.86], [6.92, 9.63, 3.74]], "Si": [[3.13, 1.9, 9.64], [6.17, 10.57, 7.86], [5.8, 9.07, 2.73], [8.55, 9.63, 3.88], [9.67, 0.52, 1.41], [5.79, 3.39, 8.63], [1.97, 2.71, 7.08], [4.2, 6.35, 5.1], [6.44, 6.28, 8.63], [9.84, 3.23, 5.59], [4.54, 3.54, 6.01], [2.62, 5.51, 7.4], [8.68, 1.9, 3.81], [0.63, 4.13, 3.02], [1.64, 6.87, 3.54], [8.96, 5.92, 7.03], [3.11, 10.13, 3.71], [0.54, 2.86, 0.33], [1.44, 8.96, 1.3], [8.78, 0.46, 6.46], [8.37, 4.14, 2.71], [4.74, 8.35, 7.26], [10.2, 9.26, 8.0], [5.79, 3.3, 2.89], [0.62, 7.4, 6.16], [6.44, 6.13, 3.12], [9.23, 8.28, 1.54]]}}, "density": {"method": "The volume that VASP's r²SCAN+rVV10 gave after the learned potential's quench.", "known_error": "It was 4% from the measured density (root mean square) in 45 oxide glasses and dense films.", "g_per_cm3": 2.63}, "thermal_conductivity": {"method": "Calculated by the harmonic theory of Allen and Feldman, in r²SCAN+rVV10 without spin, by our plane-wave PAW DFT code. That relaxed the cell's atoms again at its volume, to 0.003 eV/Å, and found its force constants by perturbation theory, at 500 eV and Γ. They were interpolated to 4×4×4 wavevectors, with the long-ranged forces of the Born charges. A mode's diffusivity sums its couplings to the others by the heat flux, and we gave that sum's delta function a Gaussian's standard deviation of 1.6 meV, which is four spacings of the lower half of the modes. The modes have Bose–Einstein statistics, and the structure is frozen at every temperature. Anharmonicity, the long free paths of sound waves, any electrons' heat and a film's interfaces are left out.", "known_error": "It usually reads low, and it failed its check on films. For about 55 bulk oxide glasses at room temperature, it gave a median 0.8 of the measured value, and 0.65 to 1.1 for eight in ten. About a quarter of those were measured as diffusivities, which we multiplied by our own heat capacities. For 19 oxide and nitride films the median was 0.8 too, but that range was 0.5 to 1.6, and it predicted the changes between one laboratory's films no better than assuming none. In–Zn and In–Ga–Zn oxides read 0.45 to 0.75, and no oxide of Hf or Zr could be checked. Other temperatures are nearly unchecked, and the cold values can be much lower still, as Si₃N₄'s was at 100 K.", "at_300_k_w_per_m_k": 1.0, "along_x_y_and_z_at_300_k_w_per_m_k": [1.09, 1.0, 0.919], "by_temperature_w_per_m_k": {"100 K": 0.441, "150 K": 0.651, "200 K": 0.805, "250 K": 0.918, "300 K": 1.0, "400 K": 1.12, "500 K": 1.2, "600 K": 1.24}}, "dielectric_response": {"method": "Perturbation theory in r²SCAN+rVV10 by our DFT code, on a shifted 2×2×2 mesh, with the ions' part from the harmonic modes at Γ. One soft mode can dominate that part in a cell.", "known_error": "These weren't themselves checked against measurements. In 356 oxide cells both constants were a median 2% above those of a method in VASP, whose static constant erred by about 25% against measured oxides. That one was 1.6 to 1.8 times too high for five of nine films with much La or Zr, and only 0.4 to 0.6 of the four highest measured constants, those of Nb₂O₅, SrTa₂O₆, LaLuO₃ and a bismuth borate.", "electronic_dielectric_constant": 2.65, "static_dielectric_constant": 5.45, "mean_born_charges_e": {"Al": 2.75, "N": -2.07, "O": -1.73, "Si": 3.17}}, "run_times": ["r²SCAN+rVV10 relaxation, perturbation theory with a field and Allen–Feldman sums in our DFT code (95 atoms): 397 s on 16 vCPUs (AMD EPYC)."]}